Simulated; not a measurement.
{"formula": "UIn3", "space_group": "Pm-3m", "property": "magnetic ground state among collinear orders", "method": {"name": "r²SCAN", "program": "dft", "known_error": "On compounds of Ce, Yb and the actinides in our tests, it told rightly whether a magnet has a net moment or is an antiferromagnet in 29 of 41, and gave moments to 30 of 43 that have no magnetic order."}, "notes": ["The moments are spins alone, and a site's is that within a sphere whose radius is about 0.4 of its atom's shortest bond.", "The values with spin–orbit coupling rest on a further run, with no atom moved and the spins started along c. All the others leave it out.", "A partly filled 5f shell has several states in r²SCAN, and a calculation can end in one that is up to 0.1 eV per atom above the lowest, with another gap and another ranking of the magnetic orders. In our tests, r²SCAN's volumes for metals with moments on uranium ran from 4% too small to 7% too large.", "The moments on uranium are the spins alone, without the orbital moment, which opposes the spin and is usually as large or larger. The real moments on uranium, and their order, may be quite different, and in many such metals they vanish.", "The fillings of the 5f orbitals in these states weren't compared, so some of the difference between them may not be a coupling of the spins.", "DFT can miss strong correlation in the 5f bands of uranium, so the real states at the Fermi level may be quite different.", "r²SCAN can give a metal moments that are too large, or that the real one lacks, and can choose the wrong order."], "caution": "Some of these results are doubtful; see the notes after them.", "values": {"magnetic_order": "antiferromagnetic", "kind_of_order_is_decided_in_this_method": true, "net_moment_μB_per_formula_unit": 0.0, "site_moments_μB": {"U": [2.56, -2.56]}, "with_spin_orbit": {"sizes_of_spin_moments_μB": {"U": 2.42}}, "without_it_on_the_same_k_points": {"sizes_of_spin_moments_μB": {"U": 2.57}}, "list_of_orders": [{"order": "the ground state's order (spins opposed in all of the U–U pairs at 4.65 Å)", "energy_meV_per_magnetic_atom": -31}, {"order": "spins opposed in 2/3 of the U–U pairs at 4.65 Å", "energy_meV_per_magnetic_atom": -28}, {"order": "parallel spins", "energy_meV_per_magnetic_atom": 0}, {"order": "spins opposed in 1/3 of the U–U pairs at 4.65 Å", "energy_meV_per_magnetic_atom": 15.2}]}, "structure": {"cell": {"a": 4.63}, "sites": [["U", "1a", 0, 0, 0], ["In", "3c", 0, 0.5, 0.5]], "relaxed_in": "r²SCAN", "starting_structure": "a measured one from the Crystallography Open Database"}, "measured": ["The measured magnetic order is antiferromagnetic, in a type-II pattern, by perturbed angular correlation, on a polycrystal, at low temperature (Cottenier et al., Journal of Physics: Condensed Matter, 1998).", "The measured ordered moment of its U atoms is 1 μB (quoted by Kolomiets et al., arXiv:1502.04948, 2015). In U the orbital moment opposes the spin and is often the larger, so the measured moment can't be compared with a calculated spin, and any nearness of the two is chance.", "A real order can be non-collinear, or repeat over a longer distance than any of the few arrangements that are calculated.", "An ordered moment that is measured by neutrons includes the orbital part, and in an antiferromagnet is lowered by zero-point fluctuations of the spins, while a calculated one is the spin within a sphere."], "ground_state": {"method": "r²SCAN", "program": "dft", "energy_above_hull_meV_per_atom": 0}, "notes_on_the_results": {"notes": ["By their coarse meshes of k-points, the list's energies can be several meV off.", "Spins are opposed in all of the U–U pairs at 4.63 Å and in none at 6.55 Å. The spins form alternating (111) layers, 2.7 Å apart.", "This is the lowest state found from five collinear starts. The list's distances and energies, per U, are from rougher runs with fewer k-points, on the structure relaxed from parallel spins. With the two compared states relaxed and with the full k-points, this state lies 41 meV per U below parallel spins. The list leaves out the state without moments, which lies at +1213."]}}